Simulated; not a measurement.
{"fragment": "MoO(OH)", "formula": "MoHO2", "face": "Mo(321)", "about": "Part of a network of reactions for the thermal atomic layer deposition of Mo on itself. The slab was cut from the crystal at rev-vdW-DF2's lattice (a = 3.149 Å), and is 8.2 Å thick, with its lowest 45% of atoms held. It has narrow (110) terraces, between close-packed steps. In rev-vdW-DF2's tests of this slab with Cl, CO and an adatom, a finer k-mesh than the energies' moved an energy of adsorption by up to 0.02 eV (0.9%), a wider cell (where the site was the same) by 0.010 eV (0.5%), and more held layers by 0.007 eV (0.4%), where the percentages are of those energies' mean size.", "method": "Plane-wave PAW DFT. rev-vdW-DF2 made the structures and vibrations, from starts that learned potentials proposed, and r²SCAN+rVV10, optB88-vdW and RPBE are single points on those structures. optB88-vdW is close kin to rev-vdW-DF2, so their agreement shows little, and RPBE has no dispersion, so it binds large fragments too weakly. A star marks what is adsorbed. Each fragment is alone in its cell on a clean face, where a film that grows is crowded and rough. Energies are electronic, with no zero-point energy unless they say so. The slab is Mo66, with its lowest 30 atoms held, in a cell of 1.11 nm² by 25 Å, with a dipole correction. Its k-mesh is 2×2 shifted for structures and 3×3 for energies, which are extrapolated from a Gaussian smearing of 0.2 eV. Each energy had a search for lower electronic states. rev-vdW-DF2's also tested for a magnet, and the other methods have spin only where it found one. Free molecules and solids were relaxed in rev-vdW-DF2 too, in cells and meshes of their own, and each method has one cutoff for them and the slab. Atoms count as bonded within 1.22 times the sum of their covalent radii plus 0.1 Å, and hollows of different stacking aren't told apart. Wavenumbers are with the slab held still, so by the reduced mass the stretch of a bond to one of its atoms is too low, by up to about half where that atom is much the lighter.", "search": "The learned potential PET-MAD relaxed 112 starts, which were made by docking it at random sites. It then tried 64 changes to the lowest. Another learned potential relaxed 144 more starts. DFT relaxed 5 of the proposed structures.", "known_errors": ["Against 9 binding energies of H, O and small molecules on Ru, Rh and Ir, derived from measurements, the mean absolute error was 0.33 eV (29% of the mean size) in rev-vdW-DF2, 0.49 (43%) in r²SCAN+rVV10, 0.33 (29%) in optB88-vdW and 0.29 (25%) in RPBE. In rev-vdW-DF2, all of them were too strong. RPBE's error is mostly that of NH₃ and two alkanes, which it binds too weakly or not at all. In rev-vdW-DF2, 7 differences between them of over 0.2 eV (0.61 on average) were 25% off, and 100% had the right sign. So rev-vdW-DF2 missed our pass mark (0.2 eV and 25%, with differences under 50% off and 85% right in sign). Trends between faces are barely tested. No measured case had a halogen, a precursor or a large ligand, or was on Mo or a compound.", "In all 26 whole reactions that were checked against tabulated enthalpies (of metal halides, carbonyls and RuO₄), all four methods put the way from the gaseous precursor to the film too far uphill, by a mean 1.6 to 1.9 eV a molecule (47% to 57% of the mean size). Their spread doesn't show this error, and how it's shared among the steps is unknown.", "A random 75 early fragments were searched again, about three times as hard and from another seed. In rev-vdW-DF2 that found a state over 0.1 eV lower (3% of a mean formation energy) in 6 of them, by at most 0.8 eV. The larger ones among them had had about 50 to 65 starts on PET-MAD, where later ones have 112."], "first_starts_that_became_something_else_on_PET-MAD": {"MoO* + OH*": 2, "Mo(OH)* + O*": 1}, "formation_energy_eV": {"reaction": "Mo(solid) + 2 H2O(g) → MoO(OH)* + 1.5 H2(g)", "rev-vdW-DF2": -2.82, "r²SCAN+rVV10": -3.0, "optB88-vdW": -2.97, "RPBE": -2.03, "range": "0.97 eV, 36% of their mean size (0.18 eV without RPBE)", "signs": "agree"}, "in_rev-vdW-DF2": {"bonded": "Mo to 6 Mo; O to 1 Mo; O to 2 Mo", "bonds_to_the_slab_Å": {"Mo1–Mo(s)": [2.48, 2.7, 2.71, 2.99, 3.04, 3.1], "O2–Mo(s)": [2.19], "O4–Mo(s)": [2.02, 2.09]}, "own_bonds_Å": {"Mo1–O2": 2.06, "O2–H3": 0.98, "Mo1–O4": 1.99}, "bader_charge_e": -1.09, "bader_charges_e": {"Mo1": 0.63, "O2": -1.17, "H3": 0.55, "O4": -1.1}, "work_function_eV": {"clean": 4.45, "with_it": 4.3}, "d_band_centre_of_the_bonded_atoms_when_clean_eV": -0.2, "largest_move_of_a_slab_atom_Å": 0.14, "wavenumbers_cm-1": "80 127 147 193 297 317 420 467 532 609 697 3548", "poses_and_their_eV_above_it_on_the_structures_mesh": [["Mo to 6 Mo; O to 1 Mo; O to 2 Mo", 0.0], ["Mo to 6 Mo; O to 2 Mo (×2)", 0.1]], "structure_Å": "Mo1 0.00 0.00 0.83; O2 1.72 0.93 1.50; H3 2.35 0.35 1.97; O4 -1.54 -1.08 1.48; Mo(s) 1.18 -1.61 -1.39; Mo(s) -0.85 0.27 -1.48; Mo(s) 0.06 2.68 -0.73; Mo(s) 2.13 0.79 -0.65; Mo(s) -0.84 -2.45 0.07; Mo(s) -2.91 -0.50 0.12"}, "run_times": ["a search for a fragment's poses with the learned potential PET-MAD (70 atoms): 382 s on 16 vCPUs (AMD EPYC).", "relaxations with a learned potential, and not DFT (70 atoms): 22 s on one shared H100.", "rev-vdW-DF2 relaxation of a slab, 6 runs (66 to 70 atoms): 29 to 247 s each on 16 vCPUs (AMD EPYC).", "rev-vdW-DF2 single point on a slab, with a search for lower electronic states, 3 runs (66 to 70 atoms): 16 to 404 s each on 16 vCPUs (AMD EPYC).", "r²SCAN+rVV10 single point on a slab, with a search for lower electronic states, 2 runs (66 to 70 atoms): 117 to 283 s each on 16 vCPUs (AMD EPYC).", "optB88-vdW single point on a slab, with a search for lower electronic states, 2 runs (66 to 70 atoms): 36 to 68 s each on 16 vCPUs (AMD EPYC).", "RPBE single point on a slab, with a search for lower electronic states, 2 runs (66 to 70 atoms): 34 to 63 s each on 16 vCPUs (AMD EPYC).", "rev-vdW-DF2 force constants of an adsorbate by finite differences in the DFT code (70 atoms): 472 s on 16 vCPUs (AMD EPYC)."]}